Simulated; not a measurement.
{"formula": "GaAl7N8", "space_group": "Cm", "property": "doping limits", "method": {"name": "r²SCAN supercells of the charged native defects, at one k-point, corrected for their size, and set against HSE06's band edges, with the energies of some that come near setting a limit from a larger supercell of 128 atoms", "program": "VASP 6.6.1, with our DFT code for the band edges and the permittivity, and pydefect 0.10.1 for the correction", "known_error": "Where two crystals' limits differed by 0.75 eV or more, the one with the lower value had reached the higher measured carrier density in 26 of 26 p-type pairs, mostly against three oxides, and 36 of 47 n-type ones, and in wide gaps the limits can be too hopeful by 0.7 eV or more."}, "notes": ["The limits are from vacancies of Ga, Al and N; interstitial Ga, Al and N; the antisites N on Ga, N on Al, Ga on N, Al on N and Ga on Al. Of the sites of Al and N, only three each were calculated. Net charges are in brackets, with any spin. With its electrons paired, each is taken at its usual charges, or, if it has none, at growing charges of both signs, up to one that is too great for it, and beyond 4 only as far as its ions' full charges lead. Unpaired electrons are tried where one of those states has a level for them. A listed state needn't be the defect's stable one anywhere in the gap, and at a high charge may include carriers that the host traps beside it. The supercell has 64 atoms, and its images lie 9.6 Å apart. There, at one mean-value k-point, away from Γ, VASP relaxed 272 defect structures with PBEsol, and then, with r²SCAN, each defect's best at each charge that it held. A relaxation stops, often at its first step in the second functional, once it is predicted to gain under 4 meV more in the first or 8 meV in the second, and that gain is counted. One that runs out of steps may have up to 50 meV left. The size correction (after Kumagai and Oba) uses a static permittivity of 7.9 to 9.2 by axis.", "A limit is the Fermi level at which the first of these native defects costs nothing, and says nothing of whether a dopant dissolves or is shallow.", "The remaining notes are on the crystal's structure and ground state.", "The gap in r²SCAN is typically 20 to 30% too narrow, by our tests."], "caution": "Some of these results are doubtful; see the notes after them.", "structure": {"cell": {"a": 10.018, "b": 6.231, "c": 7.364, "beta": 132.88}, "sites": [["Ga", "2a", 0, 0, 0], ["Al", "2a", 0.0854, 0, 0.6667], ["Al", "2a", 0.5012, 0, 0.0005], ["Al", "2a", 0.5827, 0, 0.666], ["Al", "4b", 0.2511, 0.2502, 0.5007], ["Al", "4b", 0.3348, 0.2494, 0.1681], ["N", "2a", 0.3109, 0, 0.0007], ["N", "2a", 0.3929, 0, 0.6667], ["N", "2a", 0.8053, 0, 1], ["N", "2a", 0.8928, 0, 0.6602], ["N", "4b", 0.0613, 0.2506, 0.5007], ["N", "4b", 0.1471, 0.2547, 0.1709]], "relaxed_in": "r²SCAN", "starting_structure": "an ordered model of a disordered alloy, made by putting other elements into a structure from the Materials Project or the Crystallography Open Database and relaxing it with the learned potential PET-OMat"}, "values": {"host_band_gap_eV": 5.23, "p_type_limit_above_valence_band_eV": 0.27, "n_type_limit_below_conduction_band_eV": 0.12, "growth_for_these_limits": "the best for each doping"}, "ground_state": {"method": "r²SCAN", "program": "our DFT code", "energy_above_hull_meV_per_atom": 3, "magnetic_order": "none"}, "notes_on_the_results": {"notes": ["Aligned by the mean electrostatic potential, HSE06's valence-band top lies 0.65 eV below r²SCAN's, and its conduction-band bottom 0.09 eV above r²SCAN's, whose gap is 4.49 eV with the supercell's settings. The chemical potentials are bounded by the crystal's competing phases, calculated in our DFT code with r²SCAN at 0 K, and by N₂ at 1000 K and 1 bar, with free energies from CODATA and the NIST-JANAF tables. Any lower form of its own formula is ignored. These energies put the crystal 3 meV per atom above its competing phases of other formulas, which is within the functional's error, so it is taken as level with them, which narrows the chemical potentials' range or fixes them.", "With r²SCAN, VASP also relaxed the defects that come within 0.2 eV of setting a limit in a larger supercell, of 128 atoms whose images lie 11.8 Å apart, and corrected them likewise. That changed their energies by +0.10 eV for the N vacancy (3+), +0.12 eV for the N vacancy (2+, spin 1/2), +0.25 eV for interstitial Ga (3+), +0.07 eV for the Al vacancy (3−) and −0.07 eV for the Ga vacancy (3−). The results include those changes, while the structures and the other defects' energies are the first cell's. The first cell alone gave a p-type limit of 0.31 eV and an n-type limit of 0.14 eV. In our tests, doubling the cell once more moved such defects' pinning levels by 0.03 eV on average, either way, and by 0.16 at most.", "p-type limit: 0.27 eV, counted from the valence-band top into the gap. With the Fermi level there, the N vacancy (3+) costs nothing. This is with chemical potentials, counted from the elements at 0 K, of −0.28 eV for Ga, −2.23 eV for Al and −1.03 eV for N, in equilibrium with N₂ gas at 1000 K and 1 bar, solid AlN from the Materials Project and solid GaN from the Materials Project.", "In that growth, with the Fermi level at the valence-band top, the formation energies, in the order in which the donors would pin it, are −0.82 eV for the N vacancy (3+), −0.15 eV for Ga on N (4+), −0.06 eV for the N vacancy (2+, spin 1/2), −0.06 eV for interstitial Al (3+), −0.03 eV for interstitial Ga (3+), 0.98 eV for Al on N (4+), 1.49 eV for Ga on N (5+, spin 1/2), 1.52 eV for Al on N (5+, spin 1/2), 2.15 eV for Al on N (6+), 2.78 eV for Ga on N (6+), 1.69 eV for Ga on N (3+, spin 1/2), 0.71 eV for the N vacancy (+), 3.23 eV for interstitial N (3+), 3.51 eV for Al on N (3+, spin 1/2), 2.97 eV for interstitial Ga (2+, spin 1/2), 3.16 eV for interstitial N (2+, spin 1/2), 3.81 eV for Ga on N (2+), 4.61 eV for interstitial Al (2+, spin 1/2), 5.58 eV for N on Ga (2+), 5.62 eV for N on Al (2+), 6.34 eV for Al on N (2+), 3.60 eV for interstitial N (+, spin 1), 5.65 eV for interstitial Ga (+), 6.25 eV for Ga on N (+, spin 1/2), 6.76 eV for N on Al (+, spin 1/2), 6.86 eV for N on Ga (+, spin 1/2) and 9.31 eV for Al on N (+, spin 1/2). Where a defect costs more at a greater charge, by these energies it never takes that charge with the Fermi level in the gap. Around the N vacancy (3+), its 3 nearest Al (at first 1.89 Å away) move by 0.4 to 0.6 Å outwards, and its nearest Ga (at first 1.94 Å away) moves about 0.35 Å outwards.", "n-type limit: 0.12 eV, counted from the conduction-band bottom into the gap. With the Fermi level there, the Ga vacancy (3−) costs nothing. The mean of this limit and that from DD-RSH-CAM's edge is too near zero to tell whether n-type doping is hindered. This is with chemical potentials, counted from the elements at 0 K, of 0.00 eV for Ga, −1.96 eV for Al and −1.31 eV for N, in equilibrium with elemental Ga, solid AlN from the Materials Project and solid GaN from the Materials Project.", "In that growth, with the Fermi level at the conduction-band bottom, the formation energies, in the order in which the acceptors would pin it, are −0.36 eV for the Ga vacancy (3−), −0.34 eV for the Al vacancy (3−), 1.76 eV for the Al vacancy (2−, spin 1/2), 5.39 eV for N on Al (6−), 1.81 eV for the Ga vacancy (2−, spin 1/2), 2.94 eV for interstitial N (3−), 6.04 eV for N on Ga (6−), 4.28 eV for N on Al (4−), 4.30 eV for N on Ga (4−), 5.52 eV for N on Ga (5−, spin 1/2), 5.56 eV for N on Al (5−, spin 1/2), 5.28 eV for the N vacancy (4−, spin 1/2), 4.20 eV for the N vacancy (3−), 4.28 eV for N on Ga (3−, spin 1/2), 4.43 eV for N on Al (3−, spin 1/2), 3.62 eV for the N vacancy (2−, spin 1/2), 7.56 eV for Ga on N (4−), 4.02 eV for interstitial N (2−, spin 1/2), 7.14 eV for Ga on N (3−, spin 1/2), 5.84 eV for N on Al (2−), 5.85 eV for N on Ga (2−), 5.98 eV for Ga on N (2−), 12.50 eV for Al on N (4−), 3.60 eV for interstitial N (−), 11.12 eV for Al on N (3−, spin 1/2), 3.75 eV for the N vacancy (−), 10.08 eV for Al on N (2−), 6.86 eV for Ga on N (−, spin 1/2), 7.11 eV for N on Al (−, spin 1/2), 7.22 eV for N on Ga (−, spin 1/2) and 10.71 eV for Al on N (−, spin 1/2). Where a defect costs more at a greater charge, by these energies it never takes that charge with the Fermi level in the gap. Around the Ga vacancy (3−), its 4 nearest N (at first 1.94 Å away) move about 0.15 Å outwards.", "HSE06 often falls short in a gap this wide. DD-RSH-CAM, a hybrid whose exact exchange follows the crystal's screening in r²SCAN, puts the band edges 6.1 eV apart, by our DFT code and without spin–orbit coupling. With its edges in place of HSE06's, the same defects would give a p-type limit of 0.88 eV and an n-type limit of 0.34 eV. In our tests on four oxides and nitrides, published n-type limits lay within about 0.2 eV of DD-RSH-CAM's, and three p-type ones between the two hybrids'.", "N on Ga (4+), N on Ga (3+), N on Al (4+) and N on Al (3+) are left out, since each doesn't hold that charge here, and takes electrons from the valence band or from distant atoms. Ga on Al (2−) and Ga on Al (−) are left out, since each doesn't hold that charge here, and gives electrons to the conduction band or to distant atoms. Whether a defect holds a charge was tested only in PBEsol or r²SCAN, so a state that is left out might be held with the Fermi level between r²SCAN's band edge and HSE06's. The p-type limit lies beyond r²SCAN's own band edge, so such a state could pin the Fermi level sooner. A hole or an electron in a wide orbital that is made of a band's own states is taken to move with that band's edge from r²SCAN to HSE06. The formation energies above include that change, which is 0.09 eV for interstitial Al (2+, spin 1/2)."]}, "run_times": {"this_property": ["Our DFT code, r²SCAN single point (16 atoms, 63 k-points): 11 s on 4 vCPUs (Intel Xeon Platinum 8259CL).", "Our DFT code, HSE06 single point (16 atoms, 32 k-points): 27 s on 16 vCPUs (Intel Xeon).", "Our DFT code, r²SCAN single point with band energies (16 atoms, 108 k-points, bands at 4 k-points): 22 s on 4 vCPUs (Intel Xeon Platinum 8259CL).", "Our DFT code, r²SCAN DFPT Γ-point phonons, permittivity and Born charges with their ground state (16 atoms, 63 k-points, 63-point k-mesh for the density and further k-points of its own for the field's response): 81 s on 4 vCPUs (Intel Xeon 6975P-C).", "pydefect, finite-size charge corrections, 336 runs: 1 to 3 s each on 4 vCPUs (AMD EPYC), summing to 9.5 min.", "Our DFT code, r²SCAN DFPT permittivity and Born charges with their ground state (16 atoms, 63 k-points, 63-point k-mesh for the density and further k-points of its own for the field's response): 26 s on 4 vCPUs (Intel Xeon 6975P-C).", "Our DFT code, RPA@r²SCAN dielectric matrix at one q-point with its ground state (16 atoms, 4 k-points, 703 empty bands, 150 eV screening cutoff): 12 s on 16 vCPUs (AMD EPYC).", "Our DFT code, DD-RSH-CAM single point (16 atoms, 32 k-points): 19 s on 16 vCPUs (AMD EPYC 9R45).", "Its runs, timed or not, include those on the perfect crystal, and any on an element, but not those behind its hull of competing phases."]}}